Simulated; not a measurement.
{"material": "amorphous SiO₂/largely crystalline HfO₂ with an oxide layer of 75% Ca and 25% Ti", "family": "dipole layers between amorphous silica and largely crystalline hafnia", "design": {"dopant": "Ti", "codopant": "Ca", "share": 75}, "added_cations_1e14_per_cm2": {"Ca": 5.44, "Ti": 1.81}, "method": "Learned potentials made this structure. NEP89 quenched the two films, and PET-MAD relaxed them, and then, with every mass set to 25 u, melted the middle of the stack at 5000 K, held it at 3200 K for 4.5 ps, cooled it to 1400 K in 9 ps and then to 100 K, and relaxed it. r²SCAN at 500 eV (PAW, Γ point, dipole correction) then relaxed it for up to 12 steps, towards 0.12 eV/Å. Atoms tagged 0 stayed where the potentials put them, and those tagged 2 moved as one body. The undoped stacks' and crystalline oxides' values were calculated beforehand in the DFT code, with the same PAW files. A threshold shift is the vacuum step of a blank, which is the same stack with a layer of HfO₂, less this stack's.", "check_against_measurements": "This method missed its check: for six elements, differences between mean shifts were 0.32 V off, where 0.25 was allowed and predicting no change gives 0.44. That supports a large change's direction, and not its size. The other quantities are unchecked. No measured shift was compared for Ca. Measured with Ti alone, in other stacks: about +0.25 V for 1 nm of its oxide (Maeng et al., Applied Physics Letters 96, 082905, 2010).", "limits": "There is no silicon channel, gate metal or fixed charge, and the layer was put at the interface by hand. The potentials have no explicit long-range electrostatics. PET-MAD's energies favour large dipoles more than r²SCAN's do, so it probably exaggerates differences between layers. The slab's free faces can set its gap. The melt's height is fixed by an assumed volume for each oxide, which the added thickness mostly repeats.", "note": "This is one small glass. Its step scatters from glass to glass by 0.6 to 1.2 V, depending on the layer, so only the mean of many is a prediction. A state's shares are as the DFT code divides it among the atoms, and another division would give other shares.", "zero_of_the_shifts": "The blank only adds HfO₂ to HfO₂, which should shift nothing, yet its vacuum step lies 0.26 ± 0.05 V from that of the stack with no layer, for an unknown cause. So the zero of these shifts is unsure by about that much, and those from the blank were mostly more negative than the measured ones.", "threshold_shift_of_all_cells_V": {"mean": -0.563, "standard_error": 0.072, "cells": 128, "mean_from_the_stack_with_no_layer": -0.298}, "r2SCAN": {"vacuum_step_hafnia_less_silica_eV": -0.258, "slab_gap_eV": 3.611, "highest_filled_state_shares": {"O": 0.93, "Si": 0.02, "Hf": 0.01, "Ca": 0.04, "Ti": 0.0}, "lowest_empty_state_shares": {"O": 0.21, "Si": 0.02, "Hf": 0.01, "Ca": 0.01, "Ti": 0.75}, "threshold_shift_V": -1.368, "largest_force_left_eV_per_angstrom": 0.09, "dopants": {"Ca": {"effective_coordination_number": 5.17, "oxygen_bond_angstrom": 2.329, "share_of_its_oxygens_on_Si": 0.58, "share_of_its_oxygens_on_Hf": 0.42}, "Ti": {"effective_coordination_number": 4.03, "oxygen_bond_angstrom": 1.855, "share_of_its_oxygens_on_Si": 0.44, "share_of_its_oxygens_on_Hf": 0.44}}, "Si_O_Si_bridges": 42, "oxygens_on_one_Si": 12, "O_O_bonds": 0}, "structure_from_the_learned_potentials": {"cell_angstrom": [10.5, 10.5, 29.0], "elements": "O Si O O O O O O O O O O O Si Si Si O O Si Si O O O O Si Si O Si Si O Si O Si O O O O Si O Si Si O O O Si O O O O O Si O O O O O O O Si O Si O Si O O Si Si Si Si O O O O Hf O O O Hf O O O Hf O O Hf O O Hf Hf O O Hf O O O O Hf O O O O Hf Hf O Hf O Hf Hf O Hf O O O Hf O O Hf O O Hf O O O Hf Hf O Hf O O O O Hf Hf O O Hf O O O O O Hf O O Ca Ca O O O O O O Ca O Ca O Ti Ca O Ti O Ca", "tags": "100110001110111100110010000011100110110001111101011010011110000111001100121121222111221122211111122121222221211212221121221121112212211221112221111111111111111111", "positions_angstrom": [[7.51, 6.137, 16.501], [8.002, 7.991, 6.202], [7.133, 3.147, 7.573], [7.773, 6.74, 9.757], [9.264, 5.313, 14.036], [8.863, 3.274, 5.665], [6.727, 7.056, 5.815], [1.797, 2.548, 8.652], [0.552, 9.275, 11.712], [8.577, 3.152, 12.432], [2.917, 6.152, 11.253], [3.029, 1.208, 6.738], [7.618, 9.075, 12.659], [7.492, 7.584, 15.802], [9.012, 3.915, 11.065], [2.693, 6.739, 12.789], [7.755, 9.486, 5.54], [6.931, 1.698, 5.316], [5.814, 1.016, 11.221], [2.103, 9.638, 11.877], [6.109, 5.636, 7.948], [7.339, 0.576, 7.676], [9.11, 0.496, 11.583], [2.779, 5.827, 8.554], [5.842, 5.8, 6.361], [6.678, 1.872, 8.443], [9.803, 2.257, 8.121], [6.895, 0.259, 6.118], [4.25, 9.294, 9.81], [0.781, 3.802, 13.6], [0.099, 5.144, 13.075], [10.271, 7.116, 8.333], [10.006, 3.238, 6.802], [10.255, 2.988, 10.496], [4.424, 1.584, 11.833], [5.298, 10.439, 6.12], [5.241, 5.388, 10.194], [3.494, 1.443, 13.199], [10.113, 4.796, 7.248], [2.876, 5.554, 6.954], [8.895, 7.682, 8.991], [6.716, 1.812, 10.071], [7.761, 4.32, 10.065], [5.457, 10.036, 10.596], [10.036, 10.03, 10.703], [8.824, 0.642, 14.105], [8.03, 8.326, 7.787], [3.759, 6.443, 13.908], [1.516, 6.285, 6.369], [3.854, 0.461, 14.436], [8.041, 0.073, 12.818], [4.183, 9.732, 8.286], [3.129, 2.909, 13.68], [0.881, 2.665, 6.153], [4.234, 6.1, 6.23], [9.24, 8.868, 9.984], [2.784, 8.438, 12.73], [2.833, 9.696, 10.456], [3.801, 6.202, 9.888], [3.01, 3.944, 6.76], [10.464, 6.344, 6.909], [6.355, 4.455, 5.546], [4.367, 0.51, 7.323], [9.847, 5.242, 11.587], [0.399, 0.526, 9.749], [6.723, 5.49, 9.471], [2.219, 2.569, 7.072], [7.271, 3.165, 5.96], [0.367, 2.078, 9.302], [4.398, 7.701, 9.754], [9.401, 7.14, 5.903], [5.075, 1.674, 8.226], [7.44, 10.232, 19.873], [9.218, 10.152, 23.256], [4.162, 2.161, 19.92], [9.566, 9.8, 18.529], [5.717, 8.688, 21.863], [9.228, 5.893, 19.477], [2.218, 0.911, 21.676], [2.218, 3.436, 21.864], [7.468, 0.945, 23.632], [7.074, 8.712, 18.672], [2.183, 7.132, 17.95], [6.272, 7.509, 14.742], [7.467, 7.57, 22.152], [3.966, 6.196, 23.624], [5.577, 7.292, 18.11], [4.065, 3.149, 18.018], [2.218, 10.153, 23.257], [3.969, 9.004, 23.684], [9.216, 0.906, 21.673], [5.773, 1.017, 19.592], [7.478, 2.241, 19.866], [7.412, 4.86, 19.518], [0.648, 4.754, 19.409], [7.543, 7.296, 19.994], [7.433, 3.482, 17.829], [3.968, 0.946, 23.627], [2.218, 8.686, 21.865], [5.65, 4.526, 17.772], [5.718, 6.162, 21.671], [2.184, 6.014, 19.637], [3.968, 2.321, 22.157], [9.218, 3.431, 21.868], [5.718, 4.905, 23.253], [7.465, 3.756, 23.682], [3.966, 7.572, 22.154], [0.361, 3.135, 18.106], [7.467, 9.004, 23.679], [3.804, 8.458, 18.202], [2.275, 2.059, 17.538], [0.469, 3.753, 23.682], [3.733, 4.757, 19.296], [5.719, 10.154, 23.256], [9.219, 8.683, 21.864], [0.465, 6.194, 23.632], [9.122, 0.941, 19.561], [3.727, 9.158, 16.349], [9.221, 6.155, 21.672], [2.35, 0.176, 16.423], [2.212, 6.16, 21.674], [3.968, 3.755, 23.682], [0.257, 2.095, 19.911], [0.599, 8.573, 18.268], [0.467, 7.566, 22.158], [2.29, 9.805, 18.451], [5.62, 5.811, 19.445], [0.814, 9.445, 16.367], [0.468, 9.002, 23.684], [7.467, 6.197, 23.624], [9.242, 4.456, 17.943], [2.217, 4.904, 23.256], [7.466, 2.318, 22.158], [0.544, 7.39, 20.061], [3.903, 7.287, 20.041], [0.468, 2.318, 22.156], [5.718, 3.438, 21.862], [9.179, 1.941, 17.751], [7.551, 3.42, 15.763], [0.859, 4.142, 16.362], [5.72, 0.912, 21.675], [9.218, 4.903, 23.256], [0.466, 0.943, 23.628], [1.129, 6.392, 13.164], [9.801, 5.892, 16.17], [9.201, 10.103, 15.983], [2.138, 0.626, 12.539], [7.341, 8.962, 16.736], [1.317, 1.509, 15.194], [5.774, 1.996, 17.802], [3.6, 3.834, 16.137], [6.614, 4.931, 13.546], [4.565, 8.778, 14.308], [9.609, 7.169, 17.994], [5.27, 5.407, 15.382], [8.913, 7.862, 15.07], [2.054, 3.227, 15.254], [7.862, 7.033, 13.051], [5.251, 9.741, 18.823], [7.883, 3.932, 14.055], [6.724, 0.992, 12.541], [0.087, 1.719, 13.151]]}, "structure_after_r2SCAN": {"cell_angstrom": [10.5, 10.5, 29.0], "elements": "O Si O O O O O O O O O O O Si Si Si O O Si Si O O O O Si Si O Si Si O Si O Si O O O O Si O Si Si O O O Si O O O O O Si O O O O O O O Si O Si O Si O O Si Si Si Si O O O O Hf O O O Hf O O O Hf O O Hf O O Hf Hf O O Hf O O O O Hf O O O O Hf Hf O Hf O Hf Hf O Hf O O O Hf O O Hf O O Hf O O O Hf Hf O Hf O O O O Hf Hf O O Hf O O O O O Hf O O Ca Ca O O O O O O Ca O Ca O Ti Ca O Ti O Ca", "tags": "100110001110111100110010000011100110110001111101011010011110000111001100121121222111221122211111122121222221211212221121221121112212211221112221111111111111111111", "positions_angstrom": [[7.626, 6.299, 16.418], [8.002, 7.991, 6.202], [7.133, 3.147, 7.573], [7.771, 6.747, 9.75], [9.33, 5.384, 13.96], [8.863, 3.274, 5.665], [6.727, 7.056, 5.815], [1.797, 2.548, 8.652], [0.581, 9.297, 11.684], [8.618, 3.208, 12.398], [2.956, 6.217, 11.251], [3.029, 1.208, 6.738], [7.767, 9.128, 12.523], [7.601, 7.738, 15.711], [9.055, 3.948, 11.027], [2.733, 6.806, 12.785], [7.755, 9.486, 5.54], [6.931, 1.698, 5.316], [5.855, 1.003, 11.188], [2.129, 9.675, 11.858], [6.109, 5.636, 7.948], [7.339, 0.576, 7.676], [9.172, 0.578, 11.515], [2.779, 5.827, 8.554], [5.842, 5.8, 6.361], [6.678, 1.872, 8.443], [9.803, 2.257, 8.121], [6.895, 0.259, 6.118], [4.297, 9.278, 9.8], [0.863, 3.881, 13.478], [0.151, 5.213, 12.991], [10.271, 7.116, 8.333], [10.006, 3.238, 6.802], [10.291, 3.0, 10.476], [4.456, 1.596, 11.722], [5.298, 10.439, 6.12], [5.249, 5.362, 10.184], [3.535, 1.51, 13.095], [10.113, 4.796, 7.248], [2.876, 5.554, 6.954], [8.895, 7.682, 8.991], [6.755, 1.811, 10.054], [7.792, 4.322, 10.026], [5.518, 10.015, 10.568], [10.064, 10.045, 10.674], [8.894, 0.724, 14.031], [8.03, 8.326, 7.787], [3.797, 6.507, 13.905], [1.516, 6.285, 6.369], [3.92, 0.541, 14.322], [8.12, 0.133, 12.755], [4.183, 9.732, 8.286], [3.207, 2.993, 13.538], [0.881, 2.665, 6.153], [4.234, 6.1, 6.23], [9.262, 8.882, 9.959], [2.811, 8.5, 12.742], [2.887, 9.673, 10.454], [3.825, 6.203, 9.881], [3.01, 3.944, 6.76], [10.464, 6.344, 6.909], [6.355, 4.455, 5.546], [4.367, 0.51, 7.323], [9.895, 5.289, 11.503], [0.433, 0.512, 9.692], [6.73, 5.489, 9.469], [2.219, 2.569, 7.072], [7.271, 3.165, 5.96], [0.378, 2.073, 9.291], [4.465, 7.685, 9.716], [9.401, 7.14, 5.903], [5.075, 1.674, 8.226], [7.559, 10.417, 19.765], [9.349, 10.342, 23.154], [4.298, 2.349, 19.828], [9.67, 9.942, 18.439], [5.849, 8.879, 21.761], [9.358, 6.06, 19.373], [2.349, 1.102, 21.574], [2.35, 3.627, 21.762], [7.6, 1.136, 23.53], [7.188, 8.884, 18.58], [2.309, 7.304, 17.858], [6.372, 7.654, 14.658], [7.598, 7.76, 22.05], [4.098, 6.386, 23.522], [5.69, 7.46, 18.004], [4.182, 3.303, 17.941], [2.35, 10.344, 23.155], [4.1, 9.194, 23.582], [9.347, 1.096, 21.571], [5.897, 1.187, 19.498], [7.611, 2.424, 19.747], [7.529, 5.046, 19.415], [0.781, 4.933, 19.284], [7.675, 7.477, 19.886], [7.545, 3.639, 17.786], [4.1, 1.136, 23.526], [2.35, 8.877, 21.763], [5.762, 4.684, 17.687], [5.85, 6.353, 21.569], [2.304, 6.188, 19.545], [4.099, 2.511, 22.055], [9.349, 3.622, 21.766], [5.85, 5.096, 23.151], [7.596, 3.946, 23.581], [4.098, 7.762, 22.052], [0.48, 3.293, 18.006], [7.598, 9.194, 23.577], [3.92, 8.637, 18.141], [2.383, 2.216, 17.483], [0.601, 3.943, 23.581], [3.844, 4.939, 19.185], [5.85, 10.345, 23.154], [9.351, 8.873, 21.763], [0.597, 6.384, 23.531], [9.248, 1.103, 19.46], [3.847, 9.33, 16.289], [9.353, 6.346, 21.57], [2.46, 0.329, 16.357], [2.344, 6.35, 21.572], [4.1, 3.946, 23.58], [0.367, 2.281, 19.81], [0.719, 8.727, 18.182], [0.599, 7.757, 22.056], [2.397, 9.974, 18.378], [5.729, 5.99, 19.349], [0.929, 9.606, 16.286], [0.6, 9.193, 23.582], [7.599, 6.387, 23.522], [9.358, 4.608, 17.851], [2.349, 5.094, 23.154], [7.598, 2.509, 22.056], [0.666, 7.572, 19.96], [4.029, 7.461, 19.943], [0.6, 2.508, 22.055], [5.849, 3.628, 21.76], [9.321, 2.078, 17.641], [7.619, 3.545, 15.712], [0.975, 4.284, 16.239], [5.852, 1.102, 21.573], [9.35, 5.094, 23.154], [0.597, 1.134, 23.526], [1.161, 6.473, 13.123], [9.916, 6.038, 16.064], [9.312, 10.262, 15.938], [2.164, 0.686, 12.466], [7.457, 9.115, 16.64], [1.422, 1.658, 15.12], [5.879, 2.152, 17.708], [3.728, 3.932, 16.021], [6.687, 5.045, 13.482], [4.618, 8.867, 14.272], [9.75, 7.315, 17.881], [5.408, 5.536, 15.357], [9.014, 7.997, 14.958], [2.177, 3.373, 15.14], [7.947, 7.102, 12.996], [5.367, 9.915, 18.748], [7.936, 4.024, 14.009], [6.754, 0.992, 12.512], [0.156, 1.804, 13.107]]}, "run_times": ["melt and quench of 2 cells with the learned potential PET-MAD, 64 runs (162 atoms): 3,599 to 6,695 s each on 4 vCPUs (AMD EPYC, Intel Xeon).", "r²SCAN relaxation, 128 runs (162 atoms): 122 to 796 s each on 16 vCPUs (AMD EPYC, Intel Xeon).", "HSE06 single point, 4 runs (162 atoms): 448 to 781 s each on 16 vCPUs (AMD EPYC, Intel Xeon)."]}